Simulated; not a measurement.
{"formula": "Gd2W3O12", "space_group": "Pbcn", "property": "Bader charges", "method": {"name": "r²SCAN, with Bader's analysis of the density", "program": "our DFT code", "known_error": "In our tests on over 100 crystals, our DFT code's and VASP's mean charges of an element differed by 0.01 e in the median, and by about 0.3 e at most, in perchlorates, where our DFT code's match a calculation with all the electrons."}, "notes": ["A Bader charge is not an oxidation state: in a salt it's usually smaller, and in an alloy it also counts how the atoms share the space.", "Our own script averages the atoms' charges, and gives any maximum of the density on a bond between two like atoms of a non-metal or metalloid to those atoms.", "The values leave out spin–orbit coupling.", "The remaining notes are on the crystal's structure and ground state.", "In a wide-gap oxide of Ti, V, Nb, Ta, Mo or W, the gap in r²SCAN is typically 0 to 15% below the measured edge of absorption, by our tests.", "r²SCAN can choose the wrong magnetic order, or give one to a crystal that really has none."], "caution": "The crystal's structure or ground state is in some doubt; see the notes after the results.", "values": {"mean_charges_e": {"Gd": 2.31, "W": 2.99, "O": -1.13}, "mean_basin_volumes_Å3": {"Gd": 15.2, "W": 12.1, "O": 19.9}}, "structure": {"cell": {"a": 14.229, "b": 10.164, "c": 10.267}, "sites": [["Gd", "8d", 0.1178, 0.2492, 0.0312], ["W", "4c", 0, 0.9749, 0.25], ["W", "8d", 0.1425, 0.3905, 0.3851], ["O", "8d", 0.0343, 0.3191, 0.4329], ["O", "8d", 0.0611, 0.1256, 0.8631], ["O", "8d", 0.0818, 0.0762, 0.1665], ["O", "8d", 0.1384, 0.4371, 0.9127], ["O", "8d", 0.1607, 0.3601, 0.2167], ["O", "8d", 0.2353, 0.32, 0.4775]], "relaxed_in": "r²SCAN", "starting_structure": "a calculated one from the Materials Project"}, "ground_state": {"method": "r²SCAN", "program": "our DFT code", "energy_above_hull_meV_per_atom": 32, "magnetic_order": "antiferromagnetic", "kind_of_order_is_decided_in_this_method": false}, "notes_on_the_results": {"notes": ["The basins leave out 18% of the cell, where the density is under 0.001 electrons per bohr³.", "The remaining notes are on the crystal's structure and ground state.", "The crystal's relaxation began in space group P2_1/c with 68 atoms in the primitive cell, and ended within 0.03 Å of the higher symmetry of space group Pbcn.", "The crystal lies 32 meV per atom above another structure of this formula, one from the Materials Project in space group C2/c.", "The magnetic order is undecided, since the lowest states are too close to rank with confidence."]}, "run_times": {"this_property": ["Our DFT code, r²SCAN single point with Bader charges (68 atoms, 36 k-points, spin-polarised): 13 min on 16 vCPUs (AMD EPYC)."]}}